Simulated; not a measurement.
{"formula": "Ca3Au4Sn4", "space_group": "Immm", "property": "optical response and colour of a metal", "method": {"name": "r²SCAN", "program": "dft", "known_error": "In our tests on 21 metals, its reflectance near 633 nm missed the measured one by 4 percentage points in the median, but by 19 to 28 in copper, TiN and AuAl₂, and in an earlier test by 38 in VN."}, "notes": ["The spectrum is that of independent particles, without local fields or spin–orbit coupling. The free electrons' damping isn't calculated, but taken as 0.1 eV. The transitions between bands are smeared by 0.1 eV, and their lifetimes, which would smooth peaks and dips, are left out.", "A reflectance is a flat surface's at normal incidence, and the colour is that of its mirror reflection in daylight. They and ε are means over polarisations. The film is free-standing and has that mean ε, and the sunlight is AM1.5G. The sphere is far smaller than the wavelength, and a value for a range is a mean over photon energy. The dip is the lowest clear local minimum from 390 to 750 nm, and its place is only rough.", "r²SCAN puts the filled d bands of Au too high, so any transitions from them begin too low, in a true metal by some tenths of an eV.", "The lowest plasmon is taken as the first energy at which ε₁ rises through zero with an ε₂ under 2, or under 5 if that zero is sharp. The strongest peak of energy loss can lie far higher. Over 8 eV ε₁ often grazes zero, so the plasmon can be many eV wide, and another zero could have counted. Its energy hasn't been tested against measurement."], "values": {"unscreened_plasma_energy_of_free_electrons_eV": 3.85, "least_unscreened_plasma_energy_over_polarisations_eV": 3.59, "polarisation_of_plasmon_and_onset": "along a", "lowest_plasmon_eV": 11.98, "interband_onset_eV": null, "reflectance_percent": {"450 nm": 55, "550 nm": 55, "633 nm": 58, "650 nm": 59}, "permittivity_at_633_nm": {"ε1": -7.8, "ε2": 16}, "dip_in_reflectance": {"wavelength_nm": 400, "reflectance_percent": 54}, "interband_ε2": {"0.5 eV": 79, "0.75 eV": 59, "1 eV": 47, "1.25 eV": 34, "1.5 eV": 25, "2 eV": 15, "3 eV": 13, "5 eV": 5.7}, "plasmonic_quality_−ε1/ε2_at_633_nm": 0.48, "colour_CIELAB": {"L*": 79, "a*": 1, "b*": 0, "C*": 1}, "sunlight_absorbed_by_an_opaque_piece_percent": 37, "daylight_through_a_10_nm_film_percent": 29, "width_of_hyperbolic_range_eV": 0.0, "absorption_of_a_small_sphere_in_water_um2_per_um3": {"400 to 700 nm": 16, "700 to 1350 nm": 5.7}, "mean_interband_ε2_from_800_to_2500_nm": 47}, "structure": {"cell": {"a": 4.358, "b": 7.746, "c": 15.641}, "sites": [["Ca", "2a", 0, 0, 0], ["Ca", "4j", 0.5, 0, 0.3798], ["Au", "4h", 0, 0.1825, 0.5], ["Au", "4i", 0, 0, 0.2228], ["Sn", "8l", 0, 0.3014, 0.336]], "relaxed_in": "r²SCAN", "starting_structure": "a calculated one from the Alexandria database"}, "ground_state": {"method": "r²SCAN", "program": "dft", "energy_above_hull_meV_per_atom": 82, "magnetic_order": "none"}, "notes_on_the_results": {"notes": ["The free electrons' plasma energy is 3.85 eV (4.3 along a, 3.6 along b and 3.6 along c). The plasmon is given for light polarised along a, where the crystal conducts best. That polarisation's ε₁ first rises through zero at 1.66 eV, but with an ε₂ of 10 that is too damped to count as a plasmon. The lowest zero that is sharp, or has little loss, is the plasmon at 11.98 eV.", "For light polarised along a, the ε₂ of the transitions between bands is already over 1 at 0.3 eV, the lowest energy that is looked at, so no onset is given. A clear window, in which it stays under 1 just above the plasmon, is looked for only where the plasmon lies under 5 eV.", "At 633 nm, by axis, ε is 2.6 + 9.3i along a, −14 + 22i along b and −12 + 17i along c. Depending on the polarisation, it reflects 37% along a, 70% along b and 67% along c, a contrast of 33 points.", "The absorption of a small sphere of it in water has no strong, clear peak between 0.5 and 5 eV, but rises to 91 μm² per μm³ by 5 eV. The sphere's plasmon needs ε₁ near −3.5 and a small ε₂.", "From 1.66 eV to 3.16 eV, ε₁ is negative for one polarisation and positive for another, and that is the widest of several such stretches. But to count as hyperbolic it has to be larger in size than ε₂ in both, and no such range is 0.05 eV wide. Within that stretch it comes nearest at 2.28 eV, where ε is 6.5 + 11i along a, −11 + 18i along b and −7.5 + 15i along c."]}, "run_times": {"this_property": ["r²SCAN single point with independent-particle optics (11 atoms, 240 k-points, 60-point k-mesh for the optics, 172 bands, k·p interpolation between the k-points): 2.2 min on 4 vCPUs (AMD EPYC)."]}}